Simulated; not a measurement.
{"series": "recombinative desorption, as the cover of the other sites changes (reaction: H* + H* → H₂(g); crystal: Ge; face: (001)-2×1; a guest atom: with one Sb atom as the first atom's partner in its dimer; at neighbouring atoms of two dimers in one row (Ge–H and Ge–H))", "what_changes": "the cover of the other sites", "about": "These values are gathered from the members' own records, and the series may have further members that aren't given here. A pair of members is compared in the methods that have both. The methods disagree on it if two put it in opposite orders, each by more than any stated margin, and it's otherwise too close to tell if one is within that margin. Signs are counted likewise. A percentage is null where the mean size is within the margin. Agreement between methods doesn't show that they're right.", "quantities": [{"quantity": "the barrier from the lowest earlier minimum on the surface to the saddle, in eV", "methods_and_checks": ["Plane-wave PAW DFT on slabs in the DFT code, with no zero-point terms. A learned potential proposed the structures, r²SCAN+rVV10 converged them, and any other method is a single point on those. This sort of step missed our check against measurements. Against 6 measured barriers to the desorption of H₂ from Si, Ge and diamond, and of HCl and HBr from Ge, with zero-point terms added and the lowest of our mechanisms for each, r²SCAN+rVV10 was off by 0.33 eV on average (15% of their mean size), and too high in 4. On the same structures the error was 0.34 eV (15%) in HSE06-D3(BJ), 0.43 eV (19%) in rev-vdW-DF2, 0.49 eV (21%) in RPBE. Of 8 differences over 0.3 eV between those cases, r²SCAN+rVV10 had the right sign in 8, and was off by 0.63 eV (39%) on average. Most of the references rest on desorption peaks with an assumed prefactor, and are uncertain by about 15%. The largest misses, on diamond, are each for one mechanism. RPBE has no dispersion term, so can put a state that dispersion binds, as it does a large adsorbed molecule, far too high. The methods' agreement is therefore also counted without it."], "members": [{"member": "H", "r²SCAN+rVV10": 1.66, "HSE06-D3(BJ)": 1.72, "rev-vdW-DF2": 1.34, "RPBE": 1.41}, {"member": "none", "r²SCAN+rVV10": 1.64, "HSE06-D3(BJ)": 1.7, "rev-vdW-DF2": 1.33, "RPBE": 1.39}], "agreement": {"margin": 0.03, "all methods but RPBE": {"on_each_member's_sign": {"agree": 2, "disagree": 0}, "on_each_pair's_order": {"agree": 0, "disagree": 0, "too_close_to_tell": 1}}, "all methods": {"on_each_member's_sign": {"agree": 2, "disagree": 0}, "on_each_pair's_order": {"agree": 0, "disagree": 0, "too_close_to_tell": 1}}, "HSE06-D3(BJ) against r²SCAN+rVV10": {"on_each_member's_sign": {"agree": 2, "disagree": 0}, "on_each_pair's_order": {"agree": 0, "disagree": 0, "too_close_to_tell": 1}, "mean_difference": 0.06, "mean_absolute_difference_as_percent_of_the_mean_size": 3.6, "mean_absolute_difference_in_changes_between_members_as_percent_of_their_mean_size": null}, "rev-vdW-DF2 against r²SCAN+rVV10": {"on_each_member's_sign": {"agree": 2, "disagree": 0}, "on_each_pair's_order": {"agree": 0, "disagree": 0, "too_close_to_tell": 1}, "mean_difference": -0.315, "mean_absolute_difference_as_percent_of_the_mean_size": 19.1, "mean_absolute_difference_in_changes_between_members_as_percent_of_their_mean_size": null}, "RPBE against r²SCAN+rVV10": {"on_each_member's_sign": {"agree": 2, "disagree": 0}, "on_each_pair's_order": {"agree": 0, "disagree": 0, "too_close_to_tell": 1}, "mean_difference": -0.25, "mean_absolute_difference_as_percent_of_the_mean_size": 15.2, "mean_absolute_difference_in_changes_between_members_as_percent_of_their_mean_size": null}}}, {"quantity": "the largest rise on the whole way from the reactants to the products, any desorption included, in eV", "methods_and_checks": ["Plane-wave PAW DFT on slabs in the DFT code, with no zero-point terms. A learned potential proposed the structures, r²SCAN+rVV10 converged them, and any other method is a single point on those. This sort of step missed our check against measurements. Against 6 measured barriers to the desorption of H₂ from Si, Ge and diamond, and of HCl and HBr from Ge, with zero-point terms added and the lowest of our mechanisms for each, r²SCAN+rVV10 was off by 0.33 eV on average (15% of their mean size), and too high in 4. On the same structures the error was 0.34 eV (15%) in HSE06-D3(BJ), 0.43 eV (19%) in rev-vdW-DF2, 0.49 eV (21%) in RPBE. Of 8 differences over 0.3 eV between those cases, r²SCAN+rVV10 had the right sign in 8, and was off by 0.63 eV (39%) on average. Most of the references rest on desorption peaks with an assumed prefactor, and are uncertain by about 15%. The largest misses, on diamond, are each for one mechanism. RPBE has no dispersion term, so can put a state that dispersion binds, as it does a large adsorbed molecule, far too high. The methods' agreement is therefore also counted without it."], "members": [{"member": "H", "r²SCAN+rVV10": 1.66, "HSE06-D3(BJ)": 1.72, "rev-vdW-DF2": 1.34, "RPBE": 1.41}, {"member": "none", "r²SCAN+rVV10": 1.64, "HSE06-D3(BJ)": 1.7, "rev-vdW-DF2": 1.33, "RPBE": 1.39}], "agreement": {"margin": 0.03, "all methods but RPBE": {"on_each_member's_sign": {"agree": 2, "disagree": 0}, "on_each_pair's_order": {"agree": 0, "disagree": 0, "too_close_to_tell": 1}}, "all methods": {"on_each_member's_sign": {"agree": 2, "disagree": 0}, "on_each_pair's_order": {"agree": 0, "disagree": 0, "too_close_to_tell": 1}}, "HSE06-D3(BJ) against r²SCAN+rVV10": {"on_each_member's_sign": {"agree": 2, "disagree": 0}, "on_each_pair's_order": {"agree": 0, "disagree": 0, "too_close_to_tell": 1}, "mean_difference": 0.06, "mean_absolute_difference_as_percent_of_the_mean_size": 3.6, "mean_absolute_difference_in_changes_between_members_as_percent_of_their_mean_size": null}, "rev-vdW-DF2 against r²SCAN+rVV10": {"on_each_member's_sign": {"agree": 2, "disagree": 0}, "on_each_pair's_order": {"agree": 0, "disagree": 0, "too_close_to_tell": 1}, "mean_difference": -0.315, "mean_absolute_difference_as_percent_of_the_mean_size": 19.1, "mean_absolute_difference_in_changes_between_members_as_percent_of_their_mean_size": null}, "RPBE against r²SCAN+rVV10": {"on_each_member's_sign": {"agree": 2, "disagree": 0}, "on_each_pair's_order": {"agree": 0, "disagree": 0, "too_close_to_tell": 1}, "mean_difference": -0.25, "mean_absolute_difference_as_percent_of_the_mean_size": 15.2, "mean_absolute_difference_in_changes_between_members_as_percent_of_their_mean_size": null}}}, {"quantity": "the reaction energy, in eV", "methods_and_checks": ["Plane-wave PAW DFT on slabs in the DFT code, with no zero-point terms. A learned potential proposed the structures, r²SCAN+rVV10 converged them, and any other method is a single point on those. This sort of step missed our check against measurements. Against 6 measured barriers to the desorption of H₂ from Si, Ge and diamond, and of HCl and HBr from Ge, with zero-point terms added and the lowest of our mechanisms for each, r²SCAN+rVV10 was off by 0.33 eV on average (15% of their mean size), and too high in 4. On the same structures the error was 0.34 eV (15%) in HSE06-D3(BJ), 0.43 eV (19%) in rev-vdW-DF2, 0.49 eV (21%) in RPBE. Of 8 differences over 0.3 eV between those cases, r²SCAN+rVV10 had the right sign in 8, and was off by 0.63 eV (39%) on average. Most of the references rest on desorption peaks with an assumed prefactor, and are uncertain by about 15%. The largest misses, on diamond, are each for one mechanism. RPBE has no dispersion term, so can put a state that dispersion binds, as it does a large adsorbed molecule, far too high. The methods' agreement is therefore also counted without it."], "members": [{"member": "H", "r²SCAN+rVV10": 1.59, "HSE06-D3(BJ)": 1.6, "rev-vdW-DF2": 1.12, "RPBE": 1.01}, {"member": "none", "r²SCAN+rVV10": 1.31, "HSE06-D3(BJ)": 1.29, "rev-vdW-DF2": 0.88, "RPBE": 0.76}], "agreement": {"margin": 0.03, "all methods but RPBE": {"on_each_member's_sign": {"agree": 2, "disagree": 0}, "on_each_pair's_order": {"agree": 1, "disagree": 0}}, "all methods": {"on_each_member's_sign": {"agree": 2, "disagree": 0}, "on_each_pair's_order": {"agree": 1, "disagree": 0}}, "HSE06-D3(BJ) against r²SCAN+rVV10": {"on_each_member's_sign": {"agree": 2, "disagree": 0}, "on_each_pair's_order": {"agree": 1, "disagree": 0}, "mean_difference": -0.005, "mean_absolute_difference_as_percent_of_the_mean_size": 1.0, "mean_absolute_difference_in_changes_between_members_as_percent_of_their_mean_size": 10.7}, "rev-vdW-DF2 against r²SCAN+rVV10": {"on_each_member's_sign": {"agree": 2, "disagree": 0}, "on_each_pair's_order": {"agree": 1, "disagree": 0}, "mean_difference": -0.45, "mean_absolute_difference_as_percent_of_the_mean_size": 31.0, "mean_absolute_difference_in_changes_between_members_as_percent_of_their_mean_size": 14.3}, "RPBE against r²SCAN+rVV10": {"on_each_member's_sign": {"agree": 2, "disagree": 0}, "on_each_pair's_order": {"agree": 1, "disagree": 0}, "mean_difference": -0.565, "mean_absolute_difference_as_percent_of_the_mean_size": 39.0, "mean_absolute_difference_in_changes_between_members_as_percent_of_their_mean_size": 10.7}}}]}